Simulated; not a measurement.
{"material": "amorphous Al₀.₉Ta₀.₁O₁.₁₆N₀.₂₉ on monolayer WS₂", "family": "amorphous insulators on monolayer channels", "design": {"channel": "WS2", "host": "Al", "guest": "Ta", "share": 0.1, "nitrogen": 0.2}, "what": "one periodic stack of amorphous Al₀.₉Ta₀.₁O₁.₁₆N₀.₂₉ and monolayer WS₂, with two interfaces", "formula": "Al51Ta6W12H8N17O70S24", "method": "A stack is periodic, with one perfect trigonal prismatic sheet of 12 formula units between the two faces of a film of the insulator. The film was melted and quenched alone by the learned potential PET-MAD, with every mass set to 25 u, and four hydrogens on each face, which extra anions balance (two H₂O in an oxide). Restraints kept it within 21 Å, the anions apart, and each hydrogen on an anion near its face. That potential, with D3's dispersion, laid the sheet on the film and set the stack's height. Then r²SCAN+rVV10 relaxed its atoms for up to about eight steps at Γ, and r²SCAN at one other k-point lined up the sheet and the film's middle by the potentials at their atoms. The insulator's edges are medians over 6 cells of the glass alone, which PET-MAD quenched and r²SCAN relaxed. They are from PBE0 with 1/ε∞ of exact exchange, in one snapshot of PET-MAD's zero-point and 300 K vibrations. The sheet is cut from the 2H crystal, as r²SCAN+rVV10 relaxes that. Its edges are the free sheet's in HSE06, each moved as spin–orbit coupling moves r²SCAN's. The code is our DFT code, but for the crystal, the spin–orbit shifts and the glass's ε∞, which are VASP's.", "check_against_measurements": {"summary": "This method failed its check, against 20 barriers for holes by photoemission on MoS₂ and WS₂ of one or more layers. A change of insulator was 1.31 eV off (root mean square), where 0.5 was allowed and predicting no change gives 1.28. The values were 1.0 eV off, and the worst, one each of TiO₂ and ZnO, 2.5 eV. Three changes of channel on silica were 0.95 eV off, against 0.57. Six conduction edges by internal photoemission were from 0.4 eV too low to 1.4 eV too high. These figures are from before hydrogen was tethered to the anions in the melt. The channel's gap, which the barrier for electrons subtracts, is unchecked, as are the density, the permittivity and the bonds.", "properties": {}}, "caveats": ["The barriers rest on the dipoles of the film's faces, which the potential and the assumed amount of hydrogen set, and the standard errors leave that out. The potential feels no long-range field, and nothing keeps a film unpolarised. So a stack's barriers are for the film's middle, between faces whose own can differ by 2 eV. An insulator that is grown on a sheet may meet it quite differently, and its screening of the sheet's gap isn't included.", "A stack has a gap if r²SCAN gives it over 0.3 eV at its one k-point. The others are averaged in, and the mean is unsound if they are the majority.", "By our own rule, a cell is partly crystallised if its cations' strongest Bragg peak is over half a perfect crystal's. Glassy ones have 0.15 to 0.4 of it, and some lie between.", "The hybrid's gaps of these glasses can miss those of real films by about 2 eV either way. Silica's is 9.9 eV against a measured 8.9 (Afanas'ev and Stesmans, 2000).", "The quick quench leaves defects in some films, such as molecules of water, or silicon with under four anions."], "against_photoemission": "This very pair wasn't compared. In the check's Al₂O₃ on monolayer WS₂, the barrier for holes is 0.32 eV above one group's measured value. Nitrogen moves the valence edge, and this design may miss by another amount.", "this_stack": {"electron_barrier_ev": 1.377, "hole_barrier_ev": 2.385, "r2scan_gap_at_one_k_point_ev": 1.858}, "mean_of_all_stacks": {"electron_barrier_ev": 1.602, "hole_barrier_ev": 2.16, "percent_with_a_gap": 100.0}, "partly_crystallised": false, "strongest_bragg_peak_of_the_cations": 0.221, "closest_pair_across_without_hydrogen": {"atoms": "S–O", "angstrom": 2.95}, "hydrogens_on_no_anion": 0, "oxygens_with_two_or_more_hydrogens": 0, "quench_ps": 14.4, "structure_from_learned_potential": {"lattice_angstrom": [[10.97, 0.0, 0.0], [-5.485, 9.5, 0.0], [0.0, 0.0, 25.965]], "sites_fractional": [["W", 0.1657, 0.6447, 0.0603], ["S", 0.8324, 0.3114, 0.9995], ["S", 0.8341, 0.3125, 0.1192], ["W", 0.3328, 0.9784, 0.0608], ["S", 0.0, 0.6453, 0.9994], ["S", 0.9981, 0.644, 0.1203], ["W", 0.1657, 0.144, 0.0613], ["S", 0.8335, 0.8128, 0.9999], ["S", 0.833, 0.8115, 0.1204], ["W", 0.3327, 0.4783, 0.0609], ["S", 0.0007, 0.1451, 0.0003], ["S", 0.9991, 0.146, 0.1209], ["W", 0.4992, 0.811, 0.0608], ["S", 0.1678, 0.479, 0.0001], ["S", 0.1658, 0.4787, 0.1208], ["W", 0.4991, 0.3111, 0.0607], ["S", 0.1671, 0.9792, 0.0004], ["S", 0.1657, 0.9773, 0.1212], ["W", 0.6659, 0.6463, 0.0597], ["S", 0.332, 0.3101, 0.002], ["S", 0.3329, 0.3121, 0.1213], ["W", 0.8334, 0.9785, 0.0606], ["S", 0.4976, 0.6446, 0.0002], ["S", 0.5001, 0.645, 0.1207], ["W", 0.6666, 0.1452, 0.0605], ["S", 0.3334, 0.812, 0.0006], ["S", 0.3323, 0.8113, 0.1208], ["W", 0.8333, 0.4786, 0.0594], ["S", 0.4996, 0.1448, 0.0006], ["S", 0.5008, 0.1459, 0.121], ["W", 0.9998, 0.8117, 0.0602], ["S", 0.6649, 0.4779, 0.9998], ["S", 0.6667, 0.4808, 0.1189], ["W", 0.0003, 0.3122, 0.0599], ["S", 0.6657, 0.9779, 0.0006], ["S", 0.6659, 0.9779, 0.1212], ["O", 0.1703, 0.74, 0.4102], ["Al", 0.3613, 0.1304, 0.5345], ["N", 0.681, 0.3869, 0.7458], ["Al", 0.9243, 0.8547, 0.7361], ["N", 0.9499, 0.0108, 0.5978], ["Al", 0.5046, 0.9442, 0.6857], ["Al", 0.4244, 0.3741, 0.6081], ["O", 0.9183, 0.6792, 0.2507], ["O", 0.4232, 0.7681, 0.6579], ["O", 0.0911, 0.9056, 0.7674], ["O", 0.2881, 0.0993, 0.8469], ["Al", 0.7419, 0.332, 0.4656], ["Al", 0.9889, 0.407, 0.6972], ["O", 0.7513, 0.377, 0.2129], ["O", 0.637, 0.7807, 0.5876], ["Al", 0.7841, 0.432, 0.5694], ["Al", 0.6458, 0.4044, 0.3674], ["O", 0.6738, 0.7167, 0.2661], ["O", 0.7761, 0.1415, 0.354], ["Ta", 0.0587, 0.925, 0.6173], ["O", 0.1863, 0.0487, 0.5591], ["O", 0.033, 0.595, 0.6969], ["O", 0.0578, 0.145, 0.4908], ["O", 0.4287, 0.7116, 0.2338], ["Al", 0.5222, 0.2571, 0.7127], ["O", 0.8488, 0.3666, 0.3015], ["N", 0.6515, 0.7028, 0.4724], ["O", 0.995, 0.7492, 0.3375], ["O", 0.7427, 0.7469, 0.3668], ["Al", 0.6203, 0.0967, 0.5268], ["N", 0.7258, 0.0035, 0.5247], ["O", 0.625, 0.5038, 0.417], ["O", 0.0485, 0.7379, 0.6072], ["Al", 0.7756, 0.309, 0.7891], ["O", 0.2201, 0.3053, 0.4], ["O", 0.9213, 0.7906, 0.6734], ["O", 0.3127, 0.8646, 0.7094], ["N", 0.185, 0.027, 0.6688], ["Al", 0.8343, 0.733, 0.305], ["Al", 0.0102, 0.38, 0.5132], ["Al", 0.0066, 0.1621, 0.7667], ["Al", 0.4332, 0.0917, 0.8172], ["O", 0.5981, 0.5132, 0.8453], ["Al", 0.2578, 0.4473, 0.7439], ["O", 0.4076, 0.9062, 0.8183], ["Al", 0.0889, 0.7471, 0.2805], ["O", 0.5595, 0.1437, 0.2798], ["O", 0.8908, 0.9978, 0.7348], ["Al", 0.2439, 0.2116, 0.6791], ["N", 0.181, 0.4719, 0.6821], ["N", 0.7042, 0.0312, 0.6485], ["Al", 0.7492, 0.6034, 0.4662], ["Al", 0.2443, 0.9735, 0.7264], ["O", 0.2426, 0.9224, 0.278], ["O", 0.402, 0.5197, 0.6021], ["Al", 0.7772, 0.0611, 0.7144], ["O", 0.4994, 0.2288, 0.3745], ["Al", 0.1858, 0.451, 0.4124], ["O", 0.3279, 0.1373, 0.4665], ["O", 0.1211, 0.5052, 0.4667], ["O", 0.0818, 0.325, 0.5615], ["O", 0.9295, 0.2265, 0.2635], ["O", 0.4542, 0.6804, 0.8474], ["Al", 0.3617, 0.8528, 0.5131], ["Al", 0.172, 0.1381, 0.4397], ["N", 0.893, 0.249, 0.7488], ["O", 0.0451, 0.4031, 0.368], ["O", 0.1101, 0.9839, 0.407], ["O", 0.383, 0.9776, 0.3683], ["Al", 0.4401, 0.5111, 0.8527], ["O", 0.897, 0.9338, 0.3092], ["O", 0.7728, 0.5229, 0.6202], ["Al", 0.8147, 0.4883, 0.2652], ["Al", 0.4411, 0.0966, 0.4263], ["Al", 0.2967, 0.3514, 0.3325], ["Al", 0.03, 0.3998, 0.2957], ["O", 0.5507, 0.1373, 0.6736], ["O", 0.6819, 0.9164, 0.842], ["N", 0.8737, 0.2665, 0.4659], ["N", 0.6245, 0.1657, 0.8211], ["O", 0.4635, 0.2947, 0.5604], ["Al", 0.2843, 0.6109, 0.2709], ["O", 0.7794, 0.3873, 0.4018], ["Al", 0.1057, 0.9675, 0.8352], ["O", 0.7968, 0.7077, 0.7665], ["O", 0.3375, 0.4301, 0.9053], ["Al", 0.0166, 0.6432, 0.8537], ["N", 0.7017, 0.5115, 0.3099], ["Al", 0.8718, 0.2962, 0.3903], ["O", 0.4574, 0.4447, 0.2313], ["O", 0.4348, 0.3246, 0.672], ["Al", 0.2485, 0.6728, 0.6973], ["Al", 0.5648, 0.5351, 0.282], ["Al", 0.4433, 0.6974, 0.5992], ["O", 0.4351, 0.0144, 0.547], ["O", 0.2137, 0.4291, 0.295], ["N", 0.8684, 0.4909, 0.8252], ["N", 0.1764, 0.2514, 0.735], ["O", 0.2235, 0.2701, 0.6159], ["O", 0.2908, 0.6253, 0.7607], ["O", 0.4439, 0.7613, 0.5327], ["Ta", 0.5657, 0.654, 0.4033], ["O", 0.0775, 0.1143, 0.8203], ["O", 0.3541, 0.6069, 0.4141], ["N", 0.3742, 0.1437, 0.756], ["Ta", 0.3864, 0.0886, 0.3093], ["O", 0.5879, 0.174, 0.4711], ["O", 0.9651, 0.4966, 0.5457], ["Al", 0.5978, 0.8168, 0.2506], ["Al", 0.9174, 0.6295, 0.6584], ["O", 0.3474, 0.4127, 0.7976], ["O", 0.3079, 0.7188, 0.3246], ["O", 0.1717, 0.6475, 0.8551], ["O", 0.6829, 0.98, 0.2794], ["Al", 0.2072, 0.4367, 0.6138], ["Al", 0.6217, 0.8049, 0.5198], ["Al", 0.7648, 0.9623, 0.5969], ["O", 0.7394, 0.4624, 0.5052], ["O", 0.4192, 0.9189, 0.4523], ["Al", 0.1112, 0.6485, 0.572], ["O", 0.2321, 0.6063, 0.5924], ["N", 0.0107, 0.8026, 0.8692], ["Al", 0.2691, 0.2189, 0.7928], ["O", 0.9365, 0.6831, 0.4504], ["O", 0.3134, 0.2139, 0.3048], ["N", 0.5703, 0.8328, 0.3791], ["Ta", 0.3795, 0.7968, 0.3874], ["Al", 0.7404, 0.1718, 0.2869], ["O", 0.6082, 0.9612, 0.7429], ["O", 0.1789, 0.7534, 0.5165], ["O", 0.8705, 0.3463, 0.6468], ["Al", 0.5968, 0.993, 0.8096], ["O", 0.8626, 0.0176, 0.4165], ["Al", 0.0948, 0.1618, 0.5619], ["Ta", 0.7309, 0.5315, 0.7963], ["N", 0.1042, 0.5829, 0.2594], ["O", 0.7023, 0.2426, 0.5695], ["Al", 0.7101, 0.198, 0.6363], ["Al", 0.0791, 0.6462, 0.4641], ["Al", 0.8712, 0.0945, 0.476], ["O", 0.4618, 0.5111, 0.3409], ["Al", 0.3226, 0.7183, 0.8211], ["Al", 0.0518, 0.8103, 0.3988], ["Ta", 0.7745, 0.9527, 0.3528], ["H", 0.4054, 0.3441, 0.2309], ["H", 0.9586, 0.1582, 0.2571], ["H", 0.0682, 0.5623, 0.2222], ["H", 0.6919, 0.3899, 0.189], ["H", 0.966, 0.8005, 0.9037], ["H", 0.5524, 0.7657, 0.8487], ["H", 0.3082, 0.3335, 0.912], ["H", 0.724, 0.9554, 0.8748]]}, "structure_after_r2scan": {"lattice_angstrom": [[10.97, 0.0, 0.0], [-5.485, 9.5, 0.0], [0.0, 0.0, 25.965]], "sites_fractional": [["W", 0.1589, 0.6016, 0.0615], ["S", 0.8253, 0.2674, 0.001], ["S", 0.8268, 0.2684, 0.1217], ["W", 0.3253, 0.9349, 0.062], ["S", 0.9921, 0.6018, 0.0009], ["S", 0.9916, 0.6007, 0.1218], ["W", 0.1585, 0.1008, 0.0625], ["S", 0.8256, 0.7692, 0.0014], ["S", 0.8255, 0.768, 0.1224], ["W", 0.326, 0.4355, 0.062], ["S", 0.9925, 0.1011, 0.0016], ["S", 0.9922, 0.1023, 0.1227], ["W", 0.4916, 0.7678, 0.0622], ["S", 0.1598, 0.4352, 0.0012], ["S", 0.1591, 0.4356, 0.1224], ["W", 0.4919, 0.2678, 0.062], ["S", 0.1591, 0.9354, 0.0015], ["S", 0.1584, 0.9338, 0.1228], ["W", 0.6584, 0.6025, 0.0616], ["S", 0.3248, 0.267, 0.0024], ["S", 0.3255, 0.2682, 0.1226], ["W", 0.8256, 0.935, 0.0623], ["S", 0.4917, 0.6022, 0.0013], ["S", 0.4926, 0.6021, 0.1224], ["W", 0.659, 0.1016, 0.0621], ["S", 0.3258, 0.7687, 0.0012], ["S", 0.3242, 0.7679, 0.1222], ["W", 0.8252, 0.4344, 0.0613], ["S", 0.4924, 0.1015, 0.0015], ["S", 0.4922, 0.1016, 0.1227], ["W", 0.9922, 0.7684, 0.0618], ["S", 0.6578, 0.4348, 0.0011], ["S", 0.6588, 0.436, 0.1214], ["W", 0.9928, 0.2687, 0.0616], ["S", 0.6589, 0.9348, 0.0019], ["S", 0.6583, 0.9337, 0.1234], ["O", 0.1712, 0.749, 0.4095], ["Al", 0.3631, 0.1415, 0.5349], ["N", 0.6792, 0.3949, 0.7472], ["Al", 0.9244, 0.8641, 0.7361], ["N", 0.9518, 0.0213, 0.598], ["Al", 0.5064, 0.9536, 0.6856], ["Al", 0.4248, 0.3844, 0.6088], ["O", 0.9209, 0.6856, 0.2498], ["O", 0.4258, 0.7775, 0.658], ["O", 0.0909, 0.915, 0.7674], ["O", 0.2861, 0.1044, 0.8478], ["Al", 0.747, 0.342, 0.4636], ["Al", 0.9906, 0.4166, 0.6982], ["O", 0.7655, 0.3598, 0.2229], ["O", 0.6388, 0.7923, 0.5865], ["Al", 0.7838, 0.4431, 0.5676], ["Al", 0.6396, 0.4156, 0.3668], ["O", 0.6795, 0.7288, 0.2629], ["O", 0.7787, 0.155, 0.3493], ["Ta", 0.0604, 0.9355, 0.6175], ["O", 0.1881, 0.0594, 0.5594], ["O", 0.0338, 0.6046, 0.6975], ["O", 0.0596, 0.1547, 0.49], ["O", 0.4373, 0.7256, 0.2323], ["Al", 0.5216, 0.2655, 0.7135], ["O", 0.8636, 0.3867, 0.3089], ["N", 0.6557, 0.7171, 0.4709], ["O", 0.9977, 0.7604, 0.3362], ["O", 0.7422, 0.7605, 0.3637], ["Al", 0.6232, 0.1092, 0.5262], ["N", 0.7292, 0.0171, 0.5237], ["O", 0.6245, 0.5188, 0.4157], ["O", 0.0515, 0.7489, 0.6076], ["Al", 0.7736, 0.3158, 0.7905], ["O", 0.2259, 0.3191, 0.4003], ["O", 0.9231, 0.8011, 0.6733], ["O", 0.314, 0.8734, 0.7096], ["N", 0.1874, 0.0375, 0.6689], ["Al", 0.8372, 0.7475, 0.3035], ["Al", 0.0125, 0.3918, 0.5124], ["Al", 0.0065, 0.1713, 0.7675], ["Al", 0.4325, 0.098, 0.8183], ["O", 0.6013, 0.5242, 0.8466], ["Al", 0.2594, 0.456, 0.745], ["O", 0.4068, 0.9117, 0.8193], ["Al", 0.0933, 0.7593, 0.2794], ["O", 0.5594, 0.1552, 0.2803], ["O", 0.8915, 0.0076, 0.7349], ["Al", 0.2434, 0.2214, 0.6793], ["N", 0.1834, 0.4821, 0.6832], ["N", 0.7041, 0.0406, 0.6485], ["Al", 0.7502, 0.6143, 0.4653], ["Al", 0.245, 0.9817, 0.7267], ["O", 0.2435, 0.9354, 0.2768], ["O", 0.4029, 0.5301, 0.6021], ["Al", 0.7777, 0.0709, 0.7146], ["O", 0.495, 0.24, 0.3744], ["Al", 0.1897, 0.4633, 0.4136], ["O", 0.3292, 0.148, 0.467], ["O", 0.1279, 0.5202, 0.4674], ["O", 0.0851, 0.3367, 0.5606], ["O", 0.938, 0.2514, 0.2601], ["O", 0.449, 0.6822, 0.8516], ["Al", 0.3632, 0.8638, 0.5126], ["Al", 0.1748, 0.1491, 0.4394], ["N", 0.8934, 0.2576, 0.7495], ["O", 0.0559, 0.4198, 0.3674], ["O", 0.1161, 0.9967, 0.4052], ["O", 0.3824, 0.9899, 0.3679], ["Al", 0.4396, 0.5137, 0.8547], ["O", 0.901, 0.946, 0.3076], ["O", 0.7766, 0.5345, 0.6192], ["Al", 0.823, 0.4989, 0.2682], ["Al", 0.442, 0.1077, 0.4263], ["Al", 0.3009, 0.3653, 0.3327], ["Al", 0.0431, 0.4177, 0.2951], ["O", 0.552, 0.1476, 0.6739], ["O", 0.6782, 0.921, 0.8439], ["N", 0.8789, 0.2821, 0.4638], ["N", 0.6236, 0.1718, 0.8226], ["O", 0.4648, 0.3062, 0.5607], ["Al", 0.2927, 0.6283, 0.2693], ["O", 0.7748, 0.4006, 0.4004], ["Al", 0.1032, 0.9746, 0.836], ["O", 0.7962, 0.7153, 0.7651], ["O", 0.3415, 0.4215, 0.9072], ["Al", 0.0144, 0.6502, 0.8542], ["N", 0.7023, 0.5206, 0.3086], ["Al", 0.8724, 0.3226, 0.3793], ["O", 0.4634, 0.4531, 0.2288], ["O", 0.4347, 0.3341, 0.6728], ["Al", 0.2515, 0.6822, 0.6982], ["Al", 0.5683, 0.5476, 0.2795], ["Al", 0.445, 0.7078, 0.5988], ["O", 0.4375, 0.0258, 0.5464], ["O", 0.2233, 0.4461, 0.2935], ["N", 0.8683, 0.4974, 0.8255], ["N", 0.1764, 0.2602, 0.7357], ["O", 0.2242, 0.2805, 0.6162], ["O", 0.2924, 0.6336, 0.7622], ["O", 0.4451, 0.7715, 0.532], ["Ta", 0.5687, 0.6688, 0.4019], ["O", 0.0759, 0.1215, 0.8209], ["O", 0.3585, 0.6219, 0.4128], ["N", 0.3742, 0.1512, 0.7569], ["Ta", 0.3865, 0.1018, 0.3089], ["O", 0.5912, 0.1851, 0.47], ["O", 0.9663, 0.5086, 0.5446], ["Al", 0.6088, 0.8336, 0.2458], ["Al", 0.9198, 0.6398, 0.6585], ["O", 0.3462, 0.4192, 0.7992], ["O", 0.31, 0.7356, 0.3226], ["O", 0.1699, 0.6557, 0.8566], ["O", 0.6931, 0.999, 0.2727], ["Al", 0.208, 0.4474, 0.6142], ["Al", 0.6243, 0.8184, 0.5188], ["Al", 0.7668, 0.9737, 0.5966], ["O", 0.7398, 0.4719, 0.5032], ["O", 0.4193, 0.9294, 0.4515], ["Al", 0.1126, 0.6589, 0.5718], ["O", 0.2332, 0.6168, 0.5926], ["N", 0.0035, 0.8073, 0.8686], ["Al", 0.268, 0.2247, 0.7933], ["O", 0.9385, 0.6952, 0.4493], ["O", 0.3159, 0.2291, 0.3034], ["N", 0.5734, 0.8489, 0.3769], ["Ta", 0.3815, 0.8105, 0.3858], ["Al", 0.7453, 0.1912, 0.2805], ["O", 0.6091, 0.9708, 0.7432], ["O", 0.1803, 0.7654, 0.5165], ["O", 0.8737, 0.3543, 0.6476], ["Al", 0.596, 0.9992, 0.8102], ["O", 0.8643, 0.0302, 0.414], ["Al", 0.0957, 0.1722, 0.5616], ["Ta", 0.7327, 0.5413, 0.7968], ["N", 0.1099, 0.5961, 0.2579], ["O", 0.7034, 0.254, 0.5696], ["Al", 0.7117, 0.2089, 0.6366], ["Al", 0.0809, 0.6578, 0.4642], ["Al", 0.8734, 0.1097, 0.4733], ["O", 0.467, 0.5245, 0.3391], ["Al", 0.3218, 0.7241, 0.823], ["Al", 0.0549, 0.8216, 0.3978], ["Ta", 0.778, 0.9694, 0.35], ["H", 0.3976, 0.3543, 0.2318], ["H", 0.9655, 0.185, 0.249], ["H", 0.0721, 0.5736, 0.221], ["H", 0.6972, 0.3535, 0.1978], ["H", 0.9446, 0.8013, 0.8996], ["H", 0.5465, 0.7674, 0.8529], ["H", 0.3061, 0.3219, 0.9081], ["H", 0.7219, 0.9629, 0.8761]]}, "definitions": "The barrier for holes is the channel's valence edge less the insulator's, and that for electrons is the insulator's conduction edge less the channel's. By our own rule, the glass's valence edge passes over one filled level for every 20 anions, which in oxides usually puts it 0.2 to 0.7 eV under the highest, and with nitrogen can put it further. Its conduction edge passes over up to as many empty levels that are spread over fewer than ten atoms.", "run_times": ["r²SCAN and HSE06 on the channel in our DFT code, 2 runs (3 to 12 atoms): 22 to 28 s each on 16 vCPUs (AMD EPYC, Intel Xeon).", "melt, quench and vibrations of the glass with PET-MAD, 6 runs (123 atoms): 2,243 to 3,190 s each on 4 vCPUs (AMD EPYC).", "r²SCAN relaxation of the glass in our DFT code, 6 runs (123 atoms): 158 to 555 s each on 16 vCPUs (AMD EPYC).", "levels of the glass in our DFT code, once with HSE06 and twice with dielectric-dependent PBE0, 6 runs (123 atoms): 142 to 450 s each on 16 vCPUs (AMD EPYC, Intel Xeon).", "melt and quench of the film with PET-MAD, 16 runs (152 atoms): 901 to 2,633 s each on 4 vCPUs (AMD EPYC, Intel Xeon).", "relaxation of the sheet on the film with PET-MAD and D3, 16 runs (188 atoms): 543 to 1,011 s each on 4 vCPUs (AMD EPYC).", "r²SCAN+rVV10 relaxation of the stack in our DFT code, 16 runs (188 atoms): 51 to 199 s each on 16 vCPUs (AMD EPYC, Intel Xeon)."]}